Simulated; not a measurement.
{"formula": "C12H8B2I2", "space_group": "C2/m", "property": "refractive index and optical absorption", "method": {"name": "r²SCAN+rVV10 by independent particles, moved to HSE06's gap, without excitons, local fields, phonons or spin–orbit coupling", "program": "dft", "known_error": "In our tests on three crystals of molecules or rare-gas atoms the refractive index was 6 to 9% too high, partly because their relaxed cells are denser than the measured ones."}, "notes": ["Local fields, which are strong in a molecule or a molecular ion, would lower the index most along its bonds, and can halve the birefringence. If p, d or f levels of I form a band edge, spin–orbit coupling mixes them, which can brighten a weak or forbidden transition, though not one that parity forbids, and can shrink the spread between polarisations.", "The onsets rest on HSE06's gap, which is too narrow in such crystals, and leave out excitons, which lower a real edge and so take back much of that error, or reverse it. In our two tests, that gap lay 0.3 and 0.4 eV above the measured edge of absorption.", "Coordinates of k are in the reciprocal axes of the conventional cell.", "The remaining notes are on the crystal's structure and ground state.", "With spin–orbit coupling a gap in r²SCAN+rVV10 is usually too narrow, so it needn't be nearer the real one than the gap without."], "caution": "Some of these results are doubtful; see the notes after them.", "structure": {"cell": {"a": 10.044, "b": 14.305, "c": 4.149, "beta": 93.05}, "sites": [["C", "8j", 0.0573, 0.2348, 0.4134], ["C", "8j", 0.0601, 0.4049, 0.4152], ["C", "8j", 0.1151, 0.3191, 0.331], ["H", "8j", 0.1017, 0.1692, 0.3435], ["H", "8j", 0.2048, 0.3182, 0.1965], ["B", "4i", 0.3761, 0, 0.6629], ["I", "4i", 0.185, 0, 0.8866]], "relaxed_in": "r²SCAN+rVV10", "starting_structure": "a measured one from the Crystallography Open Database"}, "values": {"refractive_index_at_long_wavelengths": 2.06, "electronic_permittivity": 4.24, "refractive_index_at_589_nm": 2.25, "refractive_index_at_589_nm_by_polarisation": {"at 38° from c": 1.79, "along b": 2.39, "at 35° from a": 2.52}, "birefringence_at_long_wavelengths": 0.531, "birefringence_at_589_nm": 0.728, "abbe_number": null, "onset_of_direct_absorption_at_1_per_μm_eV": 2.48, "onset_above_band_gap_eV": 0.12, "onset_of_direct_absorption_at_10_per_μm_eV": 2.67, "direct_absorption_at_589_nm_per_μm": 0, "efficiency_of_an_ideal_solar_cell_0.5_μm_thick_by_direct_absorption_percent": 12.1}, "ground_state": {"method": "r²SCAN+rVV10", "program": "dft", "energy_above_hull_meV_per_atom": 131, "magnetic_order": "none"}, "notes_on_the_results": {"notes": ["Every transition is moved up by 0.56 eV, which makes the least direct gap 2.48 eV, as in HSE06. The band gap in HSE06 is 2.36 eV, and without phonons nothing is absorbed between the two.", "The transition across r²SCAN+rVV10's least direct gap, at a point near k = (0, 0.17, 0), is weak: its Kane energy 2|p|²/m is 0.69 eV, as a mean over polarisations. The first transition at that point whose mean Kane energy is 1 eV or more lies 2.15 eV higher.", "Some polarisation reaches 1 per μm at 2.48 eV, and at 2.78 eV all of them do, a spread of 0.30 eV. The first polarisation lies at 33° from c and the last along b, 90° apart.", "Up to 9 eV, the mean ε₂, smoothed by 0.1 eV, has 5 peaks, of which the lowest in energy and the most prominent are 2.0 at 2.8 eV, 3.8 at 3.5 eV, 4.9 at 4.7 eV and 5.1 at 7.6 eV.", "The mean index rises by 0.3191 from 656 to 486 nm, for an Abbe number of 3.9, which doesn't count, since the crystal absorbs at or near those wavelengths.", "Sunlight (AM1.5G) offers 8.0 mA/cm² above the band gap of 2.36 eV, of which a film 500 nm thick on a mirror, with no reflection at its front, absorbs 6.4 by direct transitions. With only the radiative loss of a perfect absorber with that gap, a film's efficiency would be 12.1%.", "Spin–orbit coupling, which is left out, narrows the least direct gap by 0.11 eV, and may move the onsets by as much.", "The remaining notes are on the crystal's structure and ground state.", "Its volume ends 6% smaller than in the measured structure from which it began. The calculation leaves out thermal and zero-point expansion.", "In our tests on crystals of molecules, so narrow a gap in r²SCAN+rVV10 was typically 25 to 40% narrower than HSE06's, which may itself be too narrow."]}, "run_times": {"this_property": ["HSE06 single point with band energies (24 atoms, 45 k-points, bands at 7 k-points): 20 s on 16 vCPUs (AMD EPYC).", "r²SCAN+rVV10 single point with independent-particle optics (24 atoms, 72 k-points, 36-point k-mesh for the optics, 115 bands, k·p interpolation between the k-points): 17 s on 16 vCPUs (AMD EPYC).", "r²SCAN+rVV10 single point with independent-particle optics (24 atoms, 72 k-points, 1 k-point for the optics, 34 empty bands): 11 s on 16 vCPUs (AMD EPYC).", "Together these used 13 vCPU-minutes."]}}